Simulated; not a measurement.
{"formula": "Sr(VO)2(AsO4)2", "space_group": "P2_12_12_1", "property": "relaxed structure and formation energy", "method": {"name": "r²SCAN+U (U = 1 eV on V)", "program": "dft", "known_error": "On oxides and halides with a U in our tests, it missed measured formation enthalpies by 0.03 eV per atom and volumes by 1% on average. Its competing phases and elements may have used any of our builds. Put on one zero, their energies agreed within 0.13 meV per atom in nine of ten, but about one magnetic run in fifty ended in another state."}, "notes": ["A learned potential took the relaxation's first steps, and DFT finished it. No distortion of lower symmetry was looked for, except any that an order of spins or orbitals brings, so the crystal may be unstable against one.", "The hull is built from a list of measured and predicted phases of these elements, in the same method. Most of those were relaxed by a learned potential and then loosely by DFT, which in a few left the potential's cell as it was.", "The energies of the metals with a U, and of O₂, F₂ and Cl₂, each have a shift that is fitted to measured formation enthalpies.", "A label such as V1 counts that element's sites, in the structure's order.", "The formation energy is relative to fcc Sr (ferromagnetic in r²SCAN, unlike the real metal; the moments lower that metal by about 8 meV per Sr atom), V's fitted energy, black As (not its usual form) and O₂'s fitted energy.", "Our list of phases has no other structure of this formula, so none was compared.", "In our tests on six oxides and oxyhalides of Ti or V with one d electron, the gap in r²SCAN with a U was 0.1 to 0.7 eV too narrow in three, but about 0.8 too wide in the three whose measured gaps are only 0.1 to 0.2 eV.", "r²SCAN+U can choose the wrong magnetic order, or give one to a crystal that really has none.", "A U can give moments to a compound with one d electron that really has none, as it does the metal SrVO₃, and VO₂, whose ions really pair."], "caution": "Some of these results are doubtful; see the notes after them.", "structure": {"cell": {"a": 4.909, "b": 12.552, "c": 12.735}, "sites": [["Sr", "4a", 0.2424, 0.0056, 0.2674], ["V", "4a", 0.004, 0.8473, 0.0066], ["V", "4a", 0.2241, 0.2427, 0.0971], ["As", "4a", 0.0447, 0.4675, 0.9983], ["As", "4a", 0.2371, 0.2619, 0.7193], ["O", "4a", 0.0197, 0.1868, 0.223], ["O", "4a", 0.0216, 0.2018, 0.8029], ["O", "4a", 0.0186, 0.7132, 0.4892], ["O", "4a", 0.095, 0.3943, 0.1096], ["O", "4a", 0.0912, 0.8988, 0.6042], ["O", "4a", 0.1032, 0.3653, 0.6506], ["O", "4a", 0.1712, 0.8463, 0.1465], ["O", "4a", 0.1701, 0.4802, 0.4475], ["O", "4a", 0.1777, 0.0583, 0.4554], ["O", "4a", 0.2405, 0.7311, 0.968]], "relaxed_in": "r²SCAN+U (U = 1 eV on V)", "before_relaxation": {"source": "a calculated one from the Materials Project", "space_group": "P2_12_12_1", "cell": {"a": 5.001, "b": 12.745, "c": 12.93}, "sites": [["Sr", "4a", 0.2382, 0.0073, 0.2675], ["V", "4a", 0.0065, 0.8478, 0.0067], ["V", "4a", 0.2259, 0.2439, 0.0975], ["As", "4a", 0.0413, 0.4671, 0.9972], ["As", "4a", 0.2349, 0.2613, 0.7191], ["O", "4a", 0.0166, 0.1868, 0.2226], ["O", "4a", 0.0166, 0.2008, 0.8021], ["O", "4a", 0.0196, 0.7126, 0.4896], ["O", "4a", 0.0943, 0.3949, 0.1096], ["O", "4a", 0.0942, 0.8983, 0.6059], ["O", "4a", 0.1026, 0.3656, 0.6501], ["O", "4a", 0.1721, 0.8481, 0.1473], ["O", "4a", 0.1778, 0.4783, 0.4453], ["O", "4a", 0.1871, 0.0558, 0.4551], ["O", "4a", 0.2435, 0.7331, 0.967]]}}, "values": {"formation_energy_eV_per_atom": -2.221, "energy_above_hull_meV_per_atom": 0, "band_gap_eV": 1.41, "gap_is_direct": true, "least_direct_gap_eV": 1.41, "density_g_per_cm3": 4.23, "volume_Å3_per_atom": 13.08, "magnetic_order": "antiferromagnetic", "kind_of_order_is_decided_in_this_method": false, "net_moment_μB_per_formula_unit": 0.0, "dimensions_of_bonding": 3, "is_polar": false, "nearest_neighbours_Å": {"V–O": 1.66, "As–O": 1.68, "Sr–O": 2.5}, "neighbours": {"Sr": "8 O (7 at 2.50 to 2.89 and 1 at 3.42 Å) [1 more O at 3.68 Å]", "V1 and V2": "6 O (1 at 1.66 and 5 at 1.93 to 2.08 Å) [VO₆ octahedron, uneven bonds, angles 80 to 99°]", "As1 and As2": "4 O at 1.68 to 1.71 Å [AsO₄ tetrahedron, angles 99 to 116°]", "O1, O2, O4 and O6": "1 As at 1.68 to 1.71 Å, 1 V at 2.01 to 2.08 Å (As–O–V 119 to 133°) and 1 Sr at 2.59 to 2.89 Å", "O3 and O10": "2 V (1 at 1.66 and 1 at 1.93 to 1.95 Å) (150° apart)", "O5, O7 and O9": "1 As at 1.69 to 1.71 Å, 1 V at 1.96 to 2.07 Å (As–O–V 127 to 140°) and 1 Sr at 2.50 to 2.55 Å", "O8": "1 As at 1.68 Å, 1 V at 1.96 Å (As–O–V 126°) and 1 Sr at 3.42 Å"}, "shortest_distances_of_other_pairs_Å": {"Sr–As": 3.33, "V–V": 3.47, "Sr–V": 3.68}, "lowest_mixture_of_other_formulas": [{"formula": "SrAs2O6", "space_group": "P6_3/mcm", "share_of_atoms": 0.6, "formation_energy_eV_per_atom": -2.033, "structure_is_from": "the Materials Project"}, {"formula": "VO2", "space_group": "P2_1/c", "share_of_atoms": 0.4, "formation_energy_eV_per_atom": -2.465, "structure_is_from": "our own calculations"}], "energy_above_that_mixture_meV_per_atom": -15}, "notes_on_the_results": {"notes": ["Through its 8 O, Sr shares edges with 3 V and 2 As, and corners with 2 V and 4 As. Through its 6 O, V1 shares edges with 2 Sr, and corners with 2 V (V–O–V 150°) and 4 As. Through its 6 O, V2 shares an edge with 1 Sr, and corners with 2 Sr, 2 V (V–O–V 150°) and 4 As. Through its 4 O, each As shares an edge with 1 Sr, and corners with 2 Sr and 4 V.", "The relaxed crystal is itself among the listed phases, one from the Materials Project, and the Materials Project or the COD lists a sample in its space group.", "The magnetic order is undecided, since the lowest states are too close to rank with confidence.", "The gap depends on the order: in r²SCAN+U and on the same k-points, another state, with a net moment of 2.0 μB per formula unit, has a gap that is 0.07 eV narrower.", "Occupations of the d shells' natural orbitals, out of 1 for each spin, with U = 1 eV on V: V1, majority 0.96, 0.36, 0.29, 0.27, 0.25 and minority 0.31, 0.25, 0.20, 0.18, 0.09; V2, majority 0.96, 0.37, 0.29, 0.28, 0.25 and minority 0.31, 0.24, 0.20, 0.18, 0.08.", "The electrons with a U may settle in several states, and this is the lowest that a search found in this cell.", "The band gap is direct, at the zone-boundary point k = (0, 0.5, 0). Here k is in the reciprocal axes of the conventional cell."]}, "run_times": {"relaxation_and_ground_state": ["The learned potential PET-OMat, first guess at the structure, which DFT may not use (60 atoms): 13 s on 4 vCPUs (AMD EPYC).", "r²SCAN+U single point, 50 runs (spin-polarised): from 19 s (60 atoms, 8 k-points, light settings) to 12 min (120 atoms, 36 k-points) on 16 vCPUs (AMD EPYC), summing to 49 min.", "r²SCAN+U single point (60 atoms, 12 k-points, light settings): 54 s on 4 vCPUs (AMD EPYC).", "r²SCAN+U search for the lowest filling of the orbitals, 2 runs (60 atoms, 4 k-points, spin-polarised, light settings): 86 s to 3.9 min each on 4 vCPUs (AMD EPYC).", "r²SCAN+U relaxation, 2 runs (spin-polarised): 2.1 min (60 atoms, 12 k-points, 7 steps) and 2.8 min (120 atoms, 8 k-points, 5 steps) on 16 vCPUs (AMD EPYC).", "r²SCAN+U single point with band energies, 2 runs (60 atoms, 72 k-points, spin-polarised): 3.6 min (bands at 17 k-points) and 3.6 min (bands at 53 k-points) on 16 vCPUs (AMD EPYC).", "Together these used 17 vCPU-hours."]}}